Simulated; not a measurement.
{"formula": "La6BO6N3", "space_group": "Cmcm", "property": "relaxed structure and formation energy", "method": {"name": "r²SCAN", "program": "dft", "known_error": "On oxides and halides in our tests, it missed measured formation enthalpies by 0.07 eV per atom and volumes by 1% on average. Its competing phases and elements may have used one too. Put on one zero, their energies agreed within 0.13 meV per atom in nine of ten, but about one magnetic run in fifty ended in another state."}, "notes": ["The hull is built from a list of measured and predicted phases of these elements, in the same method. Most of those were relaxed by a learned potential and then loosely by DFT, which in a few left the potential's cell as it was.", "A label such as La1 counts that element's sites, in the structure's order.", "Our list of phases has no other structure of this formula, so none was compared.", "The gap in r²SCAN is typically 20 to 30% too narrow, by our tests."], "caution": "Some of these results are doubtful; see the notes after them.", "structure": {"cell": {"a": 3.671, "b": 25.01, "c": 10.969}, "sites": [["La", "4c", 0, 0.0479, 0.25], ["La", "4c", 0, 0.8009, 0.25], ["La", "8f", 0, 0.1872, 0.0689], ["La", "8f", 0, 0.4322, 0.0659], ["B", "4c", 0, 0.6406, 0.25], ["O", "4a", 0, 0, 0], ["O", "4c", 0, 0.4873, 0.25], ["O", "8f", 0, 0.1235, 0.6069], ["O", "8f", 0, 0.2827, 0.0916], ["N", "4c", 0, 0.6993, 0.25], ["N", "8f", 0, 0.389, 0.6341]], "relaxed_in": "r²SCAN", "before_relaxation": {"source": "a measured one from the Crystallography Open Database", "space_group": "Cmcm", "cell": {"a": 3.669, "b": 25.092, "c": 11.011}, "sites": [["La", "4c", 0, 0.0482, 0.25], ["La", "4c", 0, 0.8009, 0.25], ["La", "8f", 0, 0.1872, 0.0684], ["La", "8f", 0, 0.4322, 0.0661], ["B", "4c", 0, 0.6411, 0.25], ["O", "4a", 0, 0, 0], ["O", "4c", 0, 0.4853, 0.25], ["O", "8f", 0, 0.1235, 0.6075], ["O", "8f", 0, 0.2832, 0.0916], ["N", "4c", 0, 0.6988, 0.25], ["N", "8f", 0, 0.3896, 0.6347]]}}, "values": {"formation_energy_eV_per_atom": -2.911, "energy_above_hull_meV_per_atom": 0, "cohesive_energy_eV_per_atom": 6.74, "band_gap_eV": 1.37, "gap_is_direct": true, "least_direct_gap_eV": 1.37, "density_g_per_cm3": 6.48, "volume_Å3_per_atom": 15.74, "magnetic_order": "none", "dimensions_of_bonding": 3, "is_polar": false, "nearest_neighbours_Å": {"B–N": 1.47, "La–O": 2.35}, "neighbours": {"La1": "4 O (2 at 2.38 and 2 at 2.99 Å, the nearest two 101° apart), 4 N at 2.73 Å and 2 B at 2.96 Å", "La2": "6 O (2 at 2.46 and 4 at 2.57 Å) and 1 N at 2.54 Å", "La3": "4 O (1 at 2.40, 1 at 2.50 and 2 at 2.65 Å) and 4 N (2 at 2.72 and 2 at 2.74 Å)", "La4": "5 O (2 at 2.35, 1 at 2.45 and 2 at 2.60 Å) and 1 N at 2.44 Å [LaO₅N octahedron, uneven bonds, angles 82 to 103°]", "B": "3 N at 1.47 Å", "O1": "6 La (4 at 2.60 and 2 at 2.99 Å)", "O2 and O3": "4 La at 2.35 to 2.50 Å", "O4": "5 La (1 at 2.40, 2 at 2.57 and 2 at 2.65 Å)", "N1 and N2": "1 B at 1.47 Å and 5 La at 2.44 to 2.74 Å"}, "shortest_distances_of_other_pairs_Å": {"La–B": 2.95, "La–La": 3.51}, "lowest_mixture_of_other_formulas": [{"formula": "La2O3", "space_group": "P-3m1", "share_of_atoms": 0.625, "formation_energy_eV_per_atom": -3.683, "structure_is_from": "the Materials Project"}, {"formula": "La3B2N5", "space_group": "P2_1/c", "share_of_atoms": 0.312, "formation_energy_eV_per_atom": -1.582, "structure_is_from": "the Materials Project"}, {"formula": "LaN", "space_group": "I4mm", "share_of_atoms": 0.062, "formation_energy_eV_per_atom": -1.531, "structure_is_from": "our own calculations"}], "energy_above_that_mixture_meV_per_atom": -19}, "measured": ["Measured at an unlisted temperature: a = 3.669 Å, b = 25.092 Å and c = 11.011 Å (Jing and Meyer, Zeitschrift für anorganische und allgemeine Chemie, 2002; COD 1511214). The relaxed volume is 0.7% smaller. In the measured cell, the relaxed fractional coordinates put every atom within 0.05 Å of its measured place.", "Measured: density 6.437 g/cm³ (orthorhombic, calculated from X-ray cell).", "Measured: volume 15.84 Å³/atom (diffraction)."], "notes_on_the_results": {"notes": ["A learned potential took the relaxation's first steps, and DFT finished it. Its relaxation looked for no distortion of lower symmetry, except any that an order of spins or orbitals brings. A separate calculation of its harmonic phonons, in the same method, gave an imaginary mode. That may mean that the crystal would distort at 0 K. These values are for the structure as given.", "Through its 4 to 6 O and 1 to 4 N, each La shares faces with 0 to 3 La, edges with 6 to 10 La and 0 to 2 B, and corners with 5 to 8 La and 0 to 1 B. Through its 3 N, B shares edges with 6 La, and corners with 3 La.", "The formation energy is relative to double hcp La, α-rhombohedral B, O₂ molecules and N₂ molecules.", "The LaN in the mixture lies 12 meV per atom below a measured form, which is in space group Fm-3m (COD 1537959).", "The relaxed crystal is itself among the listed phases, one from the Materials Project, and the Materials Project or the COD lists a sample in its space group.", "No moments survive from a start with parallel spins.", "The band gap is direct, at the zone-boundary point k = (0, 1, 0). The valence bands are as high at Γ, to within 0.01 eV. Here k is in the reciprocal axes of the conventional cell."]}, "run_times": {"relaxation_and_ground_state": ["The learned potential PET-MAD, first guess at the structure, which DFT may not use (32 atoms): 14 s on 4 vCPUs (AMD EPYC).", "r²SCAN single point, 2 runs (32 atoms): 13 s (80 k-points) and 14 s (40 k-points, spin-polarised) on 16 vCPUs (AMD EPYC).", "r²SCAN relaxation (32 atoms, 40 k-points, 6 steps): 17 s on 16 vCPUs (AMD EPYC).", "r²SCAN single point with band energies, 2 runs (32 atoms, 24 k-points): 9 s (bands at 12 k-points) and 20 s (bands at 57 k-points) on 16 vCPUs (AMD EPYC).", "Together these used 20 vCPU-minutes."]}}